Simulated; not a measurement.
{"step": "SiH3Cl* → SiH2Cl* + H*", "covered_by": "N(CH3)2*, 5 in the cell, or 3.7 a nm²", "face": "C54-TiSi₂(111)", "about": "Part of a network of reactions for the thermal atomic layer deposition of TiSi2 on itself. The slab was cut from the crystal at rev-vdW-DF2's lattice (a = 4.805, b = 8.267, c = 8.541 Å), and is 6.9 Å thick, with its lowest 42% of atoms held and Si outermost. In rev-vdW-DF2 it had the lowest surface energy of 26 endings of 9 low-index faces that aren't polar, each in its smallest cell, at chemical potentials midway between those of the film's equilibria with its two neighbouring solids. In rev-vdW-DF2's tests of this slab with Cl, CO and an adatom, a finer k-mesh than the energies' moved an energy of adsorption by up to 0.01 eV (1.1%), a wider cell (where the site was the same) by 0.006 eV (0.5%), and more held layers by 0.04 eV (3.5%), where the percentages are of those energies' mean size. The film is taken to be this form of the crystal, though it may grow in another, or be amorphous.", "method": "Plane-wave PAW DFT in our DFT code. rev-vdW-DF2 made the structures and vibrations, from starts that learned potentials proposed, and r²SCAN+rVV10, optB88-vdW and RPBE are single points on those structures. optB88-vdW is close kin to rev-vdW-DF2, so their agreement shows little. RPBE has no dispersion, so it binds large fragments too weakly, to the slab and to each other. A star marks what is adsorbed. Energies are electronic, with no zero-point energy unless they say so. PET-MAD ran with D3 dispersion. The slab is Ti24Si48, with its lowest 30 atoms held, in a cell of 1.36 nm² by 25 Å, with a dipole correction. Its k-mesh is 2×2 shifted for structures and 3×3 for energies, which are extrapolated from a Gaussian smearing of 0.2 eV. Each energy had a search for lower electronic states. rev-vdW-DF2's also tested for a magnet, and the other methods have spin only where it found one. In a bond or a structure the slab's atoms are marked (s) and the layer's (l), and z is from the slab's highest atom under the layer alone. Atoms count as bonded within 1.22 times the sum of their covalent radii plus 0.1 Å, and hollows of different stacking aren't told apart. Wavenumbers are with the slab held still, so by the reduced mass the stretch of a bond to one of its atoms is too low, by up to about half where that atom is much the lighter. The layer is held still too, so the stretch of a heavy atom's bond to one of its light atoms can be several times too low. The layer's copies are spectators, and whatever the equation names is added to them. Every structure has that same count, which stay whole on the slab but are arranged anew, and its energy is taken against the layer alone, as its own search arranged it, which needn't be the lowest way. What is added can squeeze the spectators into the rest of a small cell, which can cost more than on a wide face at this coverage. Only a metal atom that is added, bare or in a complex, may bond to spectators, and not if one of its ligands is their like. Any other bond to one counts as another species, and so as another step. Whether such a layer would form, or last at a process's temperature, isn't tested here. Each reactant and product is at its lowest found, in a cell of its own with the whole layer. But SiH3Cl* was sought by landing the free molecule, so a lower form may lie behind a barrier. A path may pass through such a form, and the values still count from the given one.", "the_layer_alone_in_rev-vdW-DF2": {"copies_by_their_bonds": {"N to 1 Si and 1 Ti": 3, "N to 1 Si": 2}}, "search": "The learned potential PET-MAD began 18 scans and 40 guesses with the bonds half made, tried tops in 64 further arrangements of the spectators, and refined the lowest. DFT tried 3 of its lowest paths, and a lower one may exist. Moves between sites, of the spectators too, are taken to be faster than the step.", "known_errors": ["Against 15 barriers of small molecules on Ru, Rh, Ir and NiAl, derived from measurements (three are those of functionals that match molecular beams, one of them RPBE), the mean absolute error was 0.41 eV (46% of the mean size) in rev-vdW-DF2, 0.50 (55%) in r²SCAN+rVV10, 0.35 (39%) in optB88-vdW and 0.16 (18%) in RPBE. On average rev-vdW-DF2 put the 7 from the gas 0.56 eV (77%) too low, the 5 splittings on the surface 0.29 eV (31%) too low and the 3 recombinations 0.28 eV (22%) too high. In rev-vdW-DF2, 29 differences between them of over 0.2 eV (0.87 on average) were 58% off, and 86% had the right sign. So rev-vdW-DF2 missed our pass mark (0.2 eV and 25%, with differences under 50% off and 85% right in sign). RPBE met it. Trends between faces are barely tested. No measured case had a halogen, a precursor or a large ligand, or was on Mo or a silicide.", "That check is of clean faces. Among spectators only two values were checked, water's binding among O on Ru and CO's barrier to burning among O on Rh (with 0.44 of a layer, against the measured 0.5), and the mean absolute error was 0.18 eV (20% of the mean size) in rev-vdW-DF2, 0.33 (37%) in r²SCAN+rVV10, 0.18 (21%) in optB88-vdW and 0.27 (30%) in RPBE. These are too few for a pass.", "A lower arrangement may exist. A fragment that is no step's reactant has seldom had such a start.", "Of 161 random states and tops on covered faces, a search twice as long from another seed found one lower by over 0.1 eV for 29 (18%), by 1.12 eV at most, and only a higher one for 25. It found one for 1 of the 2 that had none.", "In 14 random cases with no spin in the narrower cells, VASP's r²SCAN+rVV10 gave the saddles' heights over their two ends within 0.008 eV of this program's on average (1.0% of their mean size), and 0.04 eV at worst."], "outcome": "On the lowest proposed path DFT found no saddle, and its start relaxed straight to the products. The top is no stationary point: DFT relaxed it with its reacting coordinates held where PET-MAD's path was highest, and with springs on any other bond within the adsorbate that was about to part.", "top_above_the_reactants_eV": {"covered": {"rev-vdW-DF2": 0.1, "r²SCAN+rVV10": 0.07, "optB88-vdW": 0.22, "RPBE": 0.81, "range": "0.74 eV, 247% of their mean size (0.15 eV without RPBE)"}}, "top_above_the_free_molecule_eV": {"covered": {"rev-vdW-DF2": -0.2, "r²SCAN+rVV10": -0.24, "optB88-vdW": -0.18, "RPBE": 0.99, "range": "1.23 eV, 306% of their mean size (0.06 eV without RPBE)", "signs": "differ, but only by RPBE's"}}, "top_above_the_products_eV": {"covered": {"rev-vdW-DF2": 0.27, "r²SCAN+rVV10": 0.24, "optB88-vdW": 0.42, "RPBE": 0.65, "range": "0.41 eV, 104% of their mean size (0.18 eV without RPBE)"}}, "reaction_energy_eV": {"covered": {"rev-vdW-DF2": -0.16, "r²SCAN+rVV10": -0.17, "optB88-vdW": -0.2, "RPBE": 0.16, "range": "0.36 eV, 209% of their mean size (0.04 eV without RPBE)", "signs": "differ, but only by RPBE's"}, "clean": {"rev-vdW-DF2": -0.57, "r²SCAN+rVV10": -0.57, "optB88-vdW": -0.45, "RPBE": -0.27}}, "rates": {"about": "By transition-state theory, at kT/h over the highest in free energy of the top and the two sides, with no tunnelling, diffusion or count of equivalent paths. Where two fragments meet, a constant is per site, and is to be multiplied by both coverages. The adsorbate's atoms vibrate harmonically on a rigid slab, with imaginary modes and those under 50 cm⁻¹ raised to that, which understates the entropy of what is loosely bound. They leave out the layer's own vibrations and the entropy of its arrangements.", "°C": [200, 300, 400], "forward": {"rev-vdW-DF2_zero_point_change_to_the_top_eV": -0.04, "rev-vdW-DF2_prefactor_over_the_top_at_300_°C_per_s": "3.5e+10", "log10_rate_constant_per_s": {"rev-vdW-DF2": [9.9, 10.0, 10.1], "r²SCAN+rVV10": [10.2, 10.2, 10.3], "optB88-vdW": [8.6, 8.9, 9.1], "RPBE": [2.4, 3.8, 4.8], "range": [7.8, 6.4, 5.5], "range_without_RPBE": [1.6, 1.3, 1.2]}}, "backward": {"rev-vdW-DF2_zero_point_change_to_the_top_eV": -0.02, "rev-vdW-DF2_prefactor_over_the_top_at_300_°C_per_s": "9.0e+11", "log10_rate_constant_per_s": {"rev-vdW-DF2": [9.3, 9.8, 10.1], "r²SCAN+rVV10": [9.5, 10.0, 10.3], "optB88-vdW": [7.6, 8.4, 8.9], "RPBE": [5.2, 6.4, 7.2], "range": [4.3, 3.6, 3.1], "range_without_RPBE": [1.9, 1.6, 1.4]}}, "from_the_gas": {"about": "Of an ideal gas that is trapped at every collision, and then either leaves or takes this step, on 15 sites a nm². It assumes a free way to where the path begins, which may be a ready hole in the layer, so the real chance may be orders of magnitude lower.", "collisions_per_site_and_s_at_10_Pa": [9900.0, 9000.0, 8300.0], "log10_chance_per_collision_if_the_way_in_is_free": {"rev-vdW-DF2": [-2.3, -2.6, -2.7], "r²SCAN+rVV10": [-1.9, -2.2, -2.4], "optB88-vdW": [-2.5, -2.8, -2.9], "RPBE": [-15.0, -13.0, -11.6], "range": [13.1, 10.8, 9.2], "range_without_RPBE": [0.6, 0.6, 0.5]}}}, "in_rev-vdW-DF2": {"apart": {"SiH3Cl*": "it lies clear of the slab", "H*": "H to 1 Si and 1 Ti", "SiH2Cl*": "Si to 1 Si"}, "along_the_path": {"top": {"eV_against_the_top_on_the_structures_mesh": 0.0, "parting_Si1–H3_Å": 1.74, "bonded": "Si to 2 Si and 1 Ti; H to 1 Ti"}, "after": {"eV_against_the_top_on_the_structures_mesh": -0.27, "parting_Si1–H3_Å": 2.78, "bonded": "Si to 2 Si and 1 Ti; H to 1 Si and 1 Ti"}}, "at_the_top": {"bonds_to_the_slab_Å": {"Si1–Ti(s)": [2.65], "Si1–Si(s)": [2.72, 2.87], "H3–Ti(s)": [1.81]}, "own_bonds_Å": {"Si1–H2": 1.5, "Si1–H3": 1.74, "Si1–H4": 1.5, "Si1–Cl5": 2.18}, "bader_charge_e": -0.59, "bader_charges_e": {"Si1": 1.98, "H2": -0.65, "H3": -0.52, "H4": -0.65, "Cl5": -0.75}, "work_function_eV": {"the_layer_alone": 3.29, "with_it": 3.79}, "wavenumbers_cm-1": "77 81 110 151 227 375 459 464 703 776 845 918 1519 2108 2134", "to_the_nearest_spectators_Å": ["H2–H(l) 1.98", "H4–H(l) 2.11", "Cl5–H(l) 2.76"], "structure_Å": "Si1 0.00 0.00 1.26; H2 1.43 0.42 1.37; H3 -1.55 -0.35 0.56; H4 -0.08 -1.23 2.12; Cl5 -0.76 1.44 2.71; Ti(s) -1.07 -0.09 -1.17; Si(s) 0.92 -1.58 -0.96; Si(s) 0.14 2.20 -0.33; H(l) 3.36 0.86 1.41; H(l) 0.30 -3.16 1.35; H(l) -2.52 -0.64 3.11"}}, "notes": ["On the clean face's lowest proposed path DFT found no saddle, as it only falls towards the products, so there is no top to compare.", "In RPBE the reactant lies above the free molecule at this structure, so barriers and rates from that state mean little there."], "doubts": ["The barrier to getting through the layer from the gas has no estimate here, and may be what limits this step.", "Some of these results are doubtful; see the notes after them."], "notes_on_the_results": {"doubts": ["In rev-vdW-DF2 1 of 6 starts of SiH3Cl* didn't stay as they were. The lowest of those became SiH2Cl* + H*, 0.16 eV below the given state, which may be short-lived.", "On PET-MAD 8 of 56 starts of SiH3Cl* broke up, so it may split where it reaches the slab, as most of those starts put it in a ready hole in the layer. Its state is only the lowest that stayed whole.", "SiH3Cl* on the clean face has a pose 0.24 eV lower in rev-vdW-DF2 that counts as broken, though its Si–H distance is only 1.93 Å, so its energy depends on where a bond is taken to end.", "In rev-vdW-DF2 3 of 5 starts of SiH3Cl* on the clean face didn't stay as they were. The lowest of those became SiH2Cl* + H*, 0.24 eV below the given state, which may be short-lived.", "Another path has a saddle in rev-vdW-DF2, at +0.48 eV from this top."]}, "run_times": ["a search for a fragment's layers with the learned potential PET-MAD (180 atoms): 5,243 s on 16 vCPUs (AMD EPYC).", "anneals by molecular dynamics, and relaxations with a learned potential, and not DFT (117 atoms): 127 s on one shared H100.", "relaxations with a learned potential, and not DFT (117 atoms): 2 s on one shared H100.", "rev-vdW-DF2 relaxation of a slab in our DFT code, 5 runs (117 atoms): 136 to 605 s each on 16 vCPUs (AMD EPYC, Intel Xeon).", "rev-vdW-DF2 single point on a slab in our DFT code, with a search for lower electronic states, 3 runs (117 to 122 atoms): 78 to 291 s each on 16 vCPUs (AMD EPYC, Intel Xeon).", "a search for a fragment's poses with the learned potential PET-MAD (77 atoms): 206 s on 16 vCPUs (AMD EPYC).", "a search for a step's saddles with the learned potential PET-MAD, 2 runs (77 to 122 atoms): 791 to 1,784 s each on 16 vCPUs (AMD EPYC).", "a search for a fragment's poses among spectators with the learned potential PET-MAD (122 atoms): 1,629 s on 16 vCPUs (Intel Xeon).", "rev-vdW-DF2 search for a saddle and its ends in our DFT code, with the learned potential PET-MAD choosing the steps (122 atoms): 817 s on 16 vCPUs (AMD EPYC).", "r²SCAN+rVV10 single point on a slab in our DFT code, with a search for lower electronic states, 2 runs (117 to 122 atoms): 149 to 179 s each on 16 vCPUs (AMD EPYC).", "optB88-vdW single point on a slab in our DFT code, with a search for lower electronic states, 2 runs (117 to 122 atoms): 63 to 86 s each on 16 vCPUs (AMD EPYC, Intel Xeon).", "RPBE single point on a slab in our DFT code, with a search for lower electronic states, 2 runs (117 to 122 atoms): 37 to 45 s each on 16 vCPUs (AMD EPYC).", "rev-vdW-DF2 force constants of an adsorbate by finite differences in our DFT code (122 atoms): 1,192 s on 16 vCPUs (Intel Xeon)."]}